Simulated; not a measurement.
{"formula": "TlAgZnF6", "space_group": "P-31c", "property": "lattice thermal conductivity", "of": {"temperature_K": 600}, "method": {"name": "the phonons' Boltzmann equation with three-phonon, four-phonon and isotope scattering, and wave-like tunnelling between branches, on forces from r²SCAN", "program": "The DFT code, phono3py 4.13 and FourPhonon 1.3, with our own scripts for the force constants", "known_error": "In our tests near 300 K, some in PBEsol, crystals that were too anharmonic for this method or had imaginary modes came out at 0.3 to 4 times the measured value."}, "notes": ["The crystal is taken as perfectly ordered, and any mixing of its elements on one kind of site, as in a solid solution, would usually lower the conductivity, and greatly if their masses differ widely.", "Wavevectors q are in the reciprocal axes of the conventional cell.", "The vibrations are calculated without spin–orbit coupling, which can shift them with such heavy atoms.", "The remaining notes are on the crystal's structure and ground state.", "r²SCAN puts Cu's and Ag's filled d levels too high, so such a compound's gap is typically 1 to 2 eV too narrow, and can close."], "caution": "Some of these results are doubtful; see the notes after them.", "structure": {"cell": {"a": 5.641, "c": 9.752}, "sites": [["Tl", "2c", "1/3", "2/3", 0.25], ["Ag", "2b", 0, 0, 0], ["Zn", "2d", "2/3", "1/3", 0.25], ["F", "12i", 0.0198, 0.3742, 0.6372]], "relaxed_in": "r²SCAN", "starting_structure": "a calculated one from the Alexandria database"}, "values": {"conductivity_W_per_m_K": null}, "ground_state": {"method": "r²SCAN", "program": "dft", "energy_above_hull_meV_per_atom": 44, "magnetic_order": "none"}, "notes_on_the_results": {"notes": ["The conductivity isn't settled, since in displacements as large as thermal motion's at 600 K the cubic forces are 36.5% of the harmonic ones, and we trust force constants of the lattice at rest only up to 30%. The fitted force constants give no imaginary phonon.", "Its phonons' widths are on average 19.7% of their frequencies, counting none as over 100%, where we trust this perturbation theory only up to 8%. Without four-phonon scattering, whose calculated rates are unsure once they are so high, the mean width would be 11.9%. The solution itself came to 0.70 W/(m K), as a mean over directions. That and the figures below may be far off, and count as no values. In our tests, crystals that were too anharmonic mostly came out at 0.4 to 0.9 times their measured conductivities, but CuI at 4 times. The force constants were fitted to the forces in 78 randomly displaced supercells, with Born charges found by perturbation theory with r²SCAN.", "By direction, the solution came to 0.76 W/(m K) in the plane of a and b, and 0.57 along c.", "The heat capacity is 2.69 MJ/(m³ K). In displacements as large as classical thermal motion's, the cubic forces are 36% of the harmonic ones. The strongest bonds set that figure, which says little of a loosely held atom. Over all the modes, most of which carry little heat, the phonons' widths are on average 19.7% of their frequencies, and would be 11.9% without four-phonon scattering. Four-phonon collisions make 32% of the scattering of those that carry the heat.", "Half of the heat is carried by phonons below 30 cm⁻¹, and nine tenths below 192, in a spectrum that reaches 434 and whose widest gap runs from 262 to 293. Half is carried by free paths of over 2.4 nm, in modes that hold 0.99% of the heat capacity. Half is carried by phonons that are faster than 1.3 km/s, and half by those that live longer than 1.7 ps. These medians follow whichever modes still carry the heat, so more scattering can raise them.", "By frequency, in steps of 50 cm⁻¹ from zero, the shares of the heat are 69, 15, 4, 3, 1, 0 and 3%, with 4% above 350. By branch, counted from the lowest at each wavevector, the first 6 carry 17, 22, 18, 9, 4 and 3%, and the other 48 together 27%.", "These are the 8 modes with the largest shares of the heat on this mesh of 405 wavevectors, each with its number of equivalent wavevectors, its frequency, speed and lifetime, and their joint share: branch 3 at q = (1/9, 0, 0), ×6, 30 cm⁻¹, 3.9 km/s, 3.4 ps, 8.7%; branch 2 at q = (1/9, 0, 1/5), ×12, 15 cm⁻¹, 1.7 km/s, 7.7 ps, 6.5%; branch 2 at q = (1/9, 0, 0), ×6, 13 cm⁻¹, 1.8 km/s, 8.6 ps, 4.6%; branch 1 at q = (1/9, 0, 1/5), ×12, 13 cm⁻¹, 1.3 km/s, 9.1 ps, 4.4%; branch 4 at q = (1/9, 0, 1/5), ×12, 35 cm⁻¹, 2.4 km/s, 1.9 ps, 3.1%; branch 3 at q = (0, 0, 1/5), ×2, 17 cm⁻¹, 2.4 km/s, 8.7 ps, 2.7%; branch 1 at q = (1/9, 0, 0), ×6, 9 cm⁻¹, 1.1 km/s, 12 ps, 2.5%; branch 2 at q = (1/9, 0, 2/5), ×12, 23 cm⁻¹, 1.7 km/s, 2.9 ps, 1.9%. The modes nearest Γ also stand for the longer waves that the mesh misses, so their shares, and those of the lowest frequencies, depend on the mesh. The four-phonon rates are sampled at random, so the lifetime and share of a mode that is scattered mostly that way can be far off.", "It would be 18% higher without four-phonon scattering, the same with one isotope of each element, and the same by relaxation times. Tunnelling between modes gives 65% of it, or 0.45 W/(m K), which is left out of the shares of the heat above. Our own correction for the longest sound waves, which phono3py's mesh samples poorly, gives 5% of the conductivity. In grains of 100 nm, whose walls scatter every phonon, it is 0.68 W/(m K), or 97% as much. That includes 0.45 W/(m K) of tunnelling, which was calculated again with the walls' scattering added to the modes' widths. Of the heat in those grains, tunnelling aside, half is carried below 32 cm⁻¹ and nine tenths below 203, and the lowest three branches carry 55%. With tunnelling, the conductivity within such a grain is 0.74 W/(m K) along a, 0.74 along b and 0.56 along c. Tunnelling isn't calculated again for the mean values without four-phonon scattering and with one isotope of each element, but is held at 0.45 W/(m K).", "By the fitted force constants, the lowest optical mode at Γ is 41 cm⁻¹, moving the atoms mostly perpendicular to c, with 57% of its kinetic energy on Tl, 27% on F and 16% on Zn; and the lowest mode of the waves that double the cell, at M, is 18 cm⁻¹, with 55% of its kinetic energy on Tl, 31% on Ag and 11% on F. Under 40 cm⁻¹ the fit can be off by tens of cm⁻¹, and can hide a weak instability. A mode can be low because its atoms are heavy, so these shares needn't show which atom is held most loosely.", "At 600 K its phonons are strongly damped. Heat then also shifts their frequencies, which is left out, and can change the value by a third or more.", "A separate calculation of its harmonic spectrum, by frozen waves, found no imaginary mode at its own wavevectors."]}, "run_times": {"this_property": ["Drawing of randomly displaced supercells: 2 s on 4 vCPUs (AMD EPYC).", "r²SCAN single point, 82 runs: from 4 s (54 atoms, 2×2×2 k-mesh) to 74 s (90 atoms, 2×2×2 k-mesh) on 16 vCPUs, summing to 17 min.", "r²SCAN DFPT permittivity and Born charges with their ground state (18 atoms, 144 k-points, further k-points of its own for the field's response): 66 s on 16 vCPUs (Intel Xeon).", "phono3py and FourPhonon, phonon Boltzmann transport with three-phonon scattering and randomly sampled four-phonon processes, after a fit of force constants to given forces (18 atoms, 405 three-phonon q-points): 3.5 min on 16 vCPUs (Intel Xeon).", "Together these used 5.7 vCPU-hours."]}}